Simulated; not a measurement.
{"material": "amorphous SiO₂/largely crystalline HfO₂ with an oxide layer of 75% Zr and 25% Ce", "family": "dipole layers between amorphous silica and largely crystalline hafnia", "design": {"dopant": "Ce", "codopant": "Zr", "share": 75}, "added_cations_1e14_per_cm2": {"Ce": 1.81, "Zr": 5.44}, "method": "Learned potentials made this structure. NEP89 quenched the two films, and PET-MAD relaxed them, and then, with every mass set to 25 u, melted the middle of the stack at 5000 K, held it at 3200 K for 4.5 ps, cooled it to 1400 K in 9 ps and then to 100 K, and relaxed it. r²SCAN at 500 eV (PAW, Γ point, dipole correction) then relaxed it for up to 12 steps, towards 0.12 eV/Å. Atoms tagged 0 stayed where the potentials put them, and those tagged 2 moved as one body. The undoped stacks' and crystalline oxides' values were calculated beforehand in the DFT code, with the same PAW files. A threshold shift is the vacuum step of a blank, which is the same stack with a layer of HfO₂, less this stack's.", "check_against_measurements": "This method missed its check: for six elements, differences between mean shifts were 0.32 V off, where 0.25 was allowed and predicting no change gives 0.44. That supports a large change's direction, and not its size. The other quantities are unchecked. No measured shift was compared for Ce. No measured shift was compared for Zr.", "limits": "There is no silicon channel, gate metal or fixed charge, and the layer was put at the interface by hand. The potentials have no explicit long-range electrostatics. PET-MAD's energies favour large dipoles more than r²SCAN's do, so it probably exaggerates differences between layers. The slab's free faces can set its gap. The melt's height is fixed by an assumed volume for each oxide, which the added thickness mostly repeats.", "note": "This is one small glass. Its step scatters from glass to glass by 0.6 to 1.2 V, depending on the layer, so only the mean of many is a prediction. A state's shares are as the DFT code divides it among the atoms, and another division would give other shares.", "zero_of_the_shifts": "The blank only adds HfO₂ to HfO₂, which should shift nothing, yet its vacuum step lies 0.26 ± 0.05 V from that of the stack with no layer, for an unknown cause. So the zero of these shifts is unsure by about that much, and those from the blank were mostly more negative than the measured ones.", "threshold_shift_of_all_cells_V": {"mean": -0.289, "standard_error": 0.06, "cells": 124, "mean_from_the_stack_with_no_layer": -0.02}, "r2SCAN": {"vacuum_step_hafnia_less_silica_eV": -0.706, "slab_gap_eV": 1.297, "highest_filled_state_shares": {"Si": 0.0, "O": 0.95, "Hf": 0.05, "Zr": 0.0, "Ce": 0.0}, "lowest_empty_state_shares": {"Si": 0.0, "O": 0.05, "Hf": 0.0, "Zr": 0.0, "Ce": 0.95}, "threshold_shift_V": -1.269, "largest_force_left_eV_per_angstrom": 0.047, "dopants": {"Ce": {"effective_coordination_number": 5.49, "oxygen_bond_angstrom": 2.3, "share_of_its_oxygens_on_Si": 0.5, "share_of_its_oxygens_on_Hf": 0.42}, "Zr": {"effective_coordination_number": 5.79, "oxygen_bond_angstrom": 2.102, "share_of_its_oxygens_on_Si": 0.39, "share_of_its_oxygens_on_Hf": 0.61}}, "Si_O_Si_bridges": 41, "oxygens_on_one_Si": 14, "O_O_bonds": 0}, "structure_from_the_learned_potentials": {"cell_angstrom": [10.5, 10.5, 30.0], "elements": "Si Si O O O Si O Si Si O O Si O O Si O O O O O O Si O O Si Si Si Si O O O Si O O O O Si O Si O O O O O Si O O O Si O O Si O Si O O Si O O O Si O Si O O O O O Si O Si O O O O Hf O Hf O Hf O O Hf O Hf Hf O O Hf O O O Hf O Hf O Hf O O O Hf O Hf O Hf Hf O Hf O O O O O O O O O O O O Hf O O O O Hf Hf O O Hf O O O Hf Hf Hf O Hf O O Hf O O O O O O O O O O Zr O O O Zr O Ce O Ce O O Zr Zr O O Zr Zr", "tags": "011011000100011110110110101111011001110111111100100100111010000011000100212111112222122221121212211111221112212111212121221212121222212221112211111111111111111111111111", "positions_angstrom": [[5.265, 9.789, 6.548], [7.547, 5.763, 9.587], [3.176, 7.838, 14.092], [4.364, 3.748, 6.953], [8.667, 5.363, 10.679], [3.504, 6.396, 13.504], [2.082, 4.79, 7.604], [4.171, 7.804, 8.561], [0.012, 1.104, 7.275], [3.32, 9.87, 12.549], [4.382, 6.175, 8.281], [0.307, 8.926, 6.283], [2.952, 1.602, 7.758], [1.944, 3.177, 13.48], [10.471, 7.999, 11.133], [6.2, 2.74, 11.247], [8.436, 5.413, 13.333], [5.263, 8.869, 7.926], [0.421, 4.303, 11.669], [1.088, 0.884, 12.423], [6.665, 4.502, 9.074], [4.937, 6.341, 10.834], [1.812, 2.936, 9.479], [0.81, 10.486, 6.387], [0.784, 1.948, 13.59], [8.231, 9.89, 6.52], [3.822, 9.362, 14.013], [8.779, 7.025, 13.58], [2.7, 7.917, 17.344], [0.964, 1.186, 15.027], [0.596, 0.721, 8.773], [5.868, 2.49, 12.823], [2.429, 5.67, 12.57], [3.448, 6.298, 5.912], [4.139, 8.991, 5.622], [9.854, 7.722, 12.615], [2.072, 10.339, 11.66], [5.373, 1.437, 15.862], [2.056, 1.378, 9.091], [5.41, 9.271, 14.313], [9.29, 8.401, 10.092], [9.135, 9.801, 20.858], [6.473, 6.667, 10.415], [7.12, 1.916, 13.644], [10.263, 5.177, 10.51], [1.613, 3.42, 16.415], [1.498, 8.148, 5.492], [10.365, 4.466, 9.08], [1.268, 4.624, 13.005], [6.758, 9.815, 5.862], [2.825, 8.132, 7.703], [5.663, 3.566, 9.964], [8.307, 6.558, 8.373], [2.994, 7.885, 6.095], [4.099, 7.621, 10.187], [2.685, 0.525, 10.302], [1.229, 1.819, 16.478], [8.932, 0.849, 6.912], [1.145, 9.077, 11.234], [9.318, 9.075, 5.594], [3.603, 5.219, 7.173], [0.397, 2.699, 7.164], [4.455, 2.186, 7.56], [5.073, 0.924, 6.722], [4.623, 4.743, 10.528], [0.535, 6.605, 10.521], [5.297, 2.321, 8.958], [10.45, 8.149, 7.702], [1.056, 3.74, 8.273], [7.25, 7.602, 13.41], [9.045, 8.014, 8.531], [8.076, 9.159, 7.953], [2.092, 5.719, 24.448], [0.346, 1.634, 17.844], [9.088, 5.719, 24.444], [8.914, 8.573, 19.079], [0.337, 9.396, 18.894], [3.672, 5.488, 20.32], [6.033, 6.365, 18.344], [7.5, 0.744, 20.399], [9.081, 2.91, 24.504], [2.087, 0.469, 24.454], [0.339, 1.761, 24.082], [0.343, 0.507, 22.498], [9.394, 4.255, 14.913], [9.094, 9.598, 22.984], [9.093, 0.47, 24.456], [0.338, 3.234, 22.696], [3.84, 7.009, 24.08], [5.621, 4.881, 20.748], [7.25, 7.738, 20.194], [5.59, 8.159, 24.507], [7.404, 5.748, 20.318], [5.585, 0.469, 24.44], [2.26, 8.476, 19.263], [7.348, 0.502, 22.498], [2.091, 4.347, 22.977], [8.994, 4.622, 20.955], [2.042, 4.42, 20.905], [4.947, 1.338, 18.388], [5.78, 3.184, 18.594], [5.582, 9.953, 20.799], [9.085, 4.344, 22.978], [7.326, 5.755, 22.498], [0.28, 5.486, 20.381], [4.127, 1.018, 20.24], [3.798, 9.853, 18.938], [5.583, 4.349, 22.981], [2.092, 2.911, 24.505], [9.391, 6.65, 19.436], [2.09, 8.161, 24.506], [8.009, 10.258, 15.605], [1.996, 9.756, 20.881], [7.354, 2.135, 17.724], [7.344, 8.48, 22.695], [9.201, 1.748, 19.894], [5.585, 5.717, 24.459], [7.381, 9.972, 18.877], [3.828, 0.5, 22.493], [2.096, 1.642, 19.951], [5.591, 9.59, 22.977], [5.582, 2.909, 24.505], [6.139, 6.667, 15.734], [3.841, 8.476, 22.687], [4.465, 1.839, 13.304], [3.835, 1.76, 24.074], [7.698, 5.949, 17.043], [3.837, 3.223, 22.68], [4.136, 7.407, 19.71], [7.339, 7.008, 24.082], [0.343, 8.48, 22.685], [0.344, 5.756, 22.493], [7.332, 3.229, 22.686], [0.409, 0.507, 20.229], [0.343, 7.013, 24.076], [2.092, 9.597, 22.979], [3.844, 5.752, 22.496], [5.73, 8.587, 19.142], [2.905, 5.255, 18.409], [6.017, 2.074, 20.463], [7.336, 1.763, 24.076], [9.095, 8.159, 24.508], [4.803, 3.942, 16.936], [3.956, 3.323, 19.6], [1.722, 6.884, 20.284], [4.83, 6.505, 12.485], [3.19, 10.195, 15.223], [9.438, 4.887, 16.898], [9.223, 2.515, 16.036], [8.85, 7.16, 15.194], [7.574, 4.455, 18.664], [4.249, 0.036, 16.901], [0.339, 4.016, 19.017], [0.475, 5.285, 14.222], [3.939, 5.479, 14.772], [7.427, 1.582, 15.613], [9.922, 2.765, 13.592], [4.113, 6.448, 17.018], [7.355, 4.485, 15.454], [3.952, 3.01, 15.101], [2.704, 1.435, 17.102], [5.485, 8.868, 17.086], [2.164, 3.266, 18.568], [6.441, 5.641, 14.005], [8.033, 7.919, 17.381], [5.551, 3.992, 13.417], [7.002, 8.602, 15.397], [9.21, 3.058, 18.022]]}, "structure_after_r2SCAN": {"cell_angstrom": [10.5, 10.5, 30.0], "elements": "Si Si O O O Si O Si Si O O Si O O Si O O O O O O Si O O Si Si Si Si O O O Si O O O O Si O Si O O O O O Si O O O Si O O Si O Si O O Si O O O Si O Si O O O O O Si O Si O O O O Hf O Hf O Hf O O Hf O Hf Hf O O Hf O O O Hf O Hf O Hf O O O Hf O Hf O Hf Hf O Hf O O O O O O O O O O O O Hf O O O O Hf Hf O O Hf O O O Hf Hf Hf O Hf O O Hf O O O O O O O O O O Zr O O O Zr O Ce O Ce O O Zr Zr O O Zr Zr", "tags": "011011000100011110110110101111011001110111111100100100111010000011000100212111112222122221121212211111221112212111212121221212121222212221112211111111111111111111111111", "positions_angstrom": [[5.265, 9.789, 6.548], [7.554, 5.759, 9.586], [3.212, 7.891, 14.099], [4.364, 3.748, 6.953], [8.671, 5.362, 10.681], [3.543, 6.455, 13.49], [2.082, 4.79, 7.604], [4.171, 7.804, 8.561], [0.012, 1.104, 7.275], [3.347, 9.922, 12.558], [4.382, 6.175, 8.281], [0.307, 8.926, 6.283], [2.952, 1.602, 7.758], [1.994, 3.231, 13.454], [10.493, 8.031, 11.121], [6.243, 2.765, 11.244], [8.487, 5.499, 13.355], [5.263, 8.869, 7.926], [0.454, 4.346, 11.664], [1.117, 0.928, 12.422], [6.665, 4.502, 9.074], [4.954, 6.356, 10.832], [1.815, 2.934, 9.476], [0.81, 10.486, 6.387], [0.83, 2.006, 13.582], [8.231, 9.89, 6.52], [3.852, 9.424, 14.025], [8.812, 7.112, 13.591], [2.763, 8.085, 17.343], [1.033, 1.278, 15.029], [0.596, 0.721, 8.773], [5.932, 2.563, 12.829], [2.47, 5.725, 12.557], [3.448, 6.298, 5.912], [4.139, 8.991, 5.622], [9.888, 7.781, 12.611], [2.094, 10.369, 11.665], [5.392, 1.529, 15.846], [2.056, 1.378, 9.091], [5.437, 9.327, 14.308], [9.306, 8.421, 10.084], [9.168, 9.951, 20.836], [6.486, 6.674, 10.406], [7.178, 2.003, 13.669], [10.271, 5.196, 10.503], [1.624, 3.539, 16.384], [1.498, 8.148, 5.492], [10.365, 4.466, 9.08], [1.309, 4.676, 12.989], [6.758, 9.815, 5.862], [2.825, 8.132, 7.703], [5.668, 3.569, 9.966], [8.307, 6.558, 8.373], [2.994, 7.885, 6.095], [4.105, 7.626, 10.183], [2.703, 0.539, 10.3], [1.265, 1.935, 16.476], [8.932, 0.849, 6.912], [1.176, 9.103, 11.227], [9.318, 9.075, 5.594], [3.603, 5.219, 7.173], [0.397, 2.699, 7.164], [4.455, 2.186, 7.56], [5.073, 0.924, 6.722], [4.636, 4.754, 10.542], [0.537, 6.628, 10.508], [5.297, 2.321, 8.958], [10.45, 8.149, 7.702], [1.056, 3.74, 8.273], [7.279, 7.682, 13.418], [9.045, 8.014, 8.531], [8.076, 9.159, 7.953], [2.121, 5.9, 24.434], [0.39, 1.75, 17.841], [9.117, 5.9, 24.431], [8.947, 8.707, 19.068], [0.373, 9.531, 18.893], [3.714, 5.641, 20.315], [6.043, 6.474, 18.338], [7.528, 0.883, 20.386], [9.11, 3.09, 24.49], [2.116, 0.649, 24.44], [0.368, 1.941, 24.068], [0.372, 0.688, 22.485], [9.452, 4.336, 14.926], [9.124, 9.779, 22.971], [9.122, 0.651, 24.442], [0.367, 3.414, 22.682], [3.869, 7.19, 24.066], [5.655, 5.034, 20.751], [7.28, 7.878, 20.185], [5.619, 8.339, 24.494], [7.44, 5.892, 20.318], [5.614, 0.649, 24.427], [2.292, 8.623, 19.26], [7.377, 0.682, 22.484], [2.12, 4.527, 22.963], [9.028, 4.77, 20.939], [2.076, 4.577, 20.884], [4.969, 1.479, 18.372], [5.809, 3.319, 18.588], [5.623, 10.108, 20.782], [9.114, 4.525, 22.965], [7.355, 5.936, 22.484], [0.308, 5.627, 20.364], [4.156, 1.165, 20.233], [3.835, 9.997, 18.934], [5.612, 4.529, 22.967], [2.121, 3.092, 24.491], [9.404, 6.773, 19.396], [2.119, 8.342, 24.492], [8.034, 10.359, 15.618], [2.033, 9.915, 20.865], [7.383, 2.255, 17.734], [7.374, 8.66, 22.682], [9.237, 1.888, 19.886], [5.614, 5.897, 24.445], [7.415, 10.101, 18.865], [3.857, 0.68, 22.479], [2.132, 1.789, 19.923], [5.62, 9.771, 22.963], [5.612, 3.09, 24.491], [6.175, 6.757, 15.747], [3.87, 8.656, 22.674], [4.519, 1.921, 13.3], [3.864, 1.94, 24.06], [7.748, 6.059, 17.056], [3.866, 3.404, 22.666], [4.16, 7.561, 19.715], [7.368, 7.189, 24.068], [0.372, 8.66, 22.672], [0.374, 5.937, 22.479], [7.362, 3.41, 22.672], [0.443, 0.648, 20.217], [0.372, 7.193, 24.062], [2.121, 9.778, 22.965], [3.873, 5.933, 22.483], [5.766, 8.727, 19.142], [2.953, 5.401, 18.388], [6.056, 2.23, 20.438], [7.365, 1.943, 24.062], [9.124, 8.34, 24.494], [4.808, 4.041, 16.915], [3.993, 3.479, 19.593], [1.737, 7.027, 20.243], [4.866, 6.56, 12.477], [3.224, 10.267, 15.23], [9.48, 4.988, 16.892], [9.261, 2.602, 16.052], [8.884, 7.265, 15.203], [7.607, 4.576, 18.661], [4.272, 0.139, 16.913], [0.38, 4.154, 18.996], [0.536, 5.346, 14.214], [3.996, 5.542, 14.752], [7.458, 1.679, 15.646], [9.978, 2.839, 13.604], [4.131, 6.581, 16.986], [7.405, 4.582, 15.472], [3.98, 3.082, 15.085], [2.758, 1.581, 17.07], [5.52, 8.986, 17.083], [2.204, 3.414, 18.557], [6.487, 5.726, 14.027], [8.045, 8.035, 17.382], [5.625, 4.062, 13.414], [7.037, 8.698, 15.412], [9.241, 3.171, 18.04]]}, "run_times": ["melt and quench of 2 cells with the learned potential PET-MAD, 64 runs (168 atoms): 2,177 to 7,781 s each on 4 vCPUs (AMD EPYC, Intel Xeon).", "r²SCAN relaxation, 128 runs (168 atoms): 385 to 3,536 s each on 16 vCPUs (AMD EPYC, Intel Xeon).", "HSE06 single point, 4 runs (168 atoms): 550 to 2,776 s each on 16 vCPUs (AMD EPYC, Intel Xeon)."]}